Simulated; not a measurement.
{"material": "amorphous Ge₃₀As₁₁Se₅₂S₇", "family": "selector and phase-change alloys", "design": {"base": "Se", "second": "As", "second_percent": 11, "third": "S", "third_percent": 7, "fourth": "Ge", "fourth_percent": 30}, "nominal_atomic_percent": {"As": 11.0, "Ge": 30.0, "S": 7.0, "Se": 52.0}, "method": "One cell of this glass, which learned potentials quenched from the melt and DFT then relaxed. One cell's values scatter about the glass's. The melts were cooled under a load, which was chosen to bring six trial glasses near their measured densities. So fast a quench leaves more disorder than a real glass has, and the composition may really crystallise or unmix. VASP then calculated the cells in r²SCAN+rVV10 at one k-point, without spin. A cell counts as relaxed if no force is over 0.15 eV/Å. A learned potential proposes how the ions follow a strain or a field, and directions in which it slides are pinned. That can leave one cell's modulus a fifth too high. The moduli are Voigt's averages, an upper bound. Neighbours are counted within 0.4 Å of the sum of their covalent radii but not across four-membered rings, and their means are over the atoms. The mean bond length averages each kind of bond's median. The formation energy is from the elements' crystals and molecules, whose runs had their own cutoff and k-meshes, with no correction. The electrons' responses are plain r²SCAN's. The spectrum is of independent electrons on a finer mesh, with the empty bands raised by HSE06's shift. Tauc's line is fitted where α is 100,000 to 400,000 per cm. The index is at 1550 nm, from that spectrum alone. The index leaves out the defects' absorption, below the Tauc gap or under 0.25 eV in r²SCAN. A nearly gapless cell's index can be a fifth from the others'.", "check_against_measurements": {"summary": "Against measurements on chalcogenide films and glasses, this method's mean error, and its root-mean-square error in a change, were: density 3% low and 4% (32 cases, and 1 with no value); Young's modulus 14% low and 20% (32 cases); index 7% high and 11% (18 cases); dielectric constant κ 4% high and 24% (8 cases, and 2 with no value); Tauc gap 22% low and 29% (27 cases). Over amorphous materials of all sorts, they were 1% high and 2% for 50 bond lengths, and 1% high and 13% for 53 coordination numbers. Between like materials the Tauc gap did no better than predicting no change. There were too few cases to judge dielectric constant κ. No formation energy or thermal conductivity was compared.", "properties": {"density": {"bar": "met", "least_change_taken_as_resolved": "10%"}, "Young's modulus": {"bar": "missed, with an error in a change of 20%, against a bar of 13% and 44% for predicting no change", "least_change_taken_as_resolved": "22%"}, "refractive index": {"bar": "missed, with an error in a change of 11%, against a bar of 3.5% and 22% for predicting no change", "least_change_taken_as_resolved": "13%"}, "mean bond length": {"bar": "missed, with an error in a change of 2.7% among films, against a bar of 2% and 22% for predicting no change", "least_change_taken_as_resolved": "4%"}, "mean coordination number": {"bar": "missed, with an error in a change of 13% (15% among films), against a bar of 10% and 69% for predicting no change", "least_change_taken_as_resolved": "17%"}}, "failed": {"Tauc gap, between like materials": "an error in a change of 29%, against a bar of 9% and 24% for predicting no change"}}, "atoms_in_the_cell": {"As": 12, "Ge": 30, "S": 7, "Se": 53}, "density_g_per_cm3": 4.2, "youngs_modulus_gpa": 19.104, "mean_coordination": 2.667, "mean_bond_length_angstrom": 2.389, "formation_energy_ev_per_atom": -0.163, "static_dielectric_constant": 9.795, "refractive_index": 2.631, "tauc_gap_ev": 1.53, "bulk_modulus_gpa": 15.281, "shear_modulus_gpa": 7.395, "electronic_dielectric_constant": 6.725, "hse06_gap_between_levels_at_gamma_ev": 1.608, "failures": [], "structure_from_the_learned_potential": {"cubic_cell_side_angstrom": 14.282, "positions_angstrom": {"As": [[13.553, 3.872, 2.258], [8.818, 13.531, 11.712], [2.311, 5.856, 0.729], [6.832, 4.408, 5.505], [9.482, 4.194, 7.918], [4.214, 8.907, 3.09], [0.78, 3.994, 14.069], [11.407, 2.944, 2.927], [1.6, 14.054, 3.401], [3.084, 7.354, 6.324], [3.048, 9.858, 6.705], [7.183, 7.236, 2.451]], "Ge": [[8.77, 7.937, 11.386], [10.607, 10.118, 4.345], [10.782, 2.569, 0.552], [8.818, 6.406, 8.79], [9.286, 5.763, 0.007], [12.95, 8.243, 13.371], [3.08, 1.979, 13.099], [10.57, 11.752, 7.698], [2.264, 14.165, 9.511], [2.336, 10.304, 2.352], [0.901, 6.719, 7.362], [5.859, 6.162, 0.547], [8.839, 7.641, 5.248], [3.171, 1.779, 5.975], [11.281, 0.378, 9.73], [0.022, 5.665, 3.704], [1.25, 0.605, 7.022], [7.209, 0.961, 5.174], [13.07, 10.879, 2.81], [4.849, 1.323, 7.701], [9.324, 9.719, 8.708], [11.922, 13.801, 1.285], [5.416, 0.006, 12.844], [0.18, 8.303, 10.675], [12.567, 2.37, 7.98], [7.877, 12.408, 5.514], [3.089, 10.4, 10.262], [4.187, 9.48, 13.825], [8.543, 13.944, 14.154], [3.276, 4.535, 8.064]], "S": [[3.218, 4.022, 5.9], [2.384, 8.37, 10.926], [10.857, 0.98, 7.61], [4.291, 13.617, 8.52], [5.287, 2.192, 13.309], [13.303, 9.846, 11.747], [1.215, 5.035, 8.812]], "Se": [[12.039, 11.96, 4.668], [11.077, 4.487, 13.44], [1.336, 11.831, 9.676], [12.866, 6.192, 1.897], [7.306, 4.713, 13.65], [6.361, 13.191, 0.445], [5.772, 13.364, 4.905], [1.889, 9.495, 0.152], [7.496, 6.058, 10.699], [3.147, 12.537, 2.323], [8.535, 1.854, 0.74], [6.806, 2.817, 3.742], [13.757, 12.302, 1.059], [3.091, 13.957, 12.451], [4.651, 10.071, 8.471], [9.967, 12.457, 1.065], [9.291, 4.911, 5.585], [8.235, 10.436, 4.195], [12.273, 0.753, 3.32], [14.024, 2.344, 6.173], [4.624, 11.004, 12.037], [8.062, 12.193, 7.876], [11.455, 12.336, 9.926], [4.254, 2.905, 9.44], [7.206, 1.611, 7.464], [13.783, 6.426, 11.937], [9.663, 1.396, 11.119], [0.556, 9.624, 3.732], [9.257, 14.167, 4.704], [12.22, 1.016, 13.778], [2.255, 5.95, 3.158], [9.514, 8.047, 13.618], [6.594, 13.796, 10.873], [1.255, 13.001, 5.52], [5.102, 7.464, 12.986], [7.727, 8.143, 7.48], [13.862, 8.427, 8.377], [13.448, 6.062, 5.82], [5.508, 10.153, 1.433], [2.134, 3.812, 11.998], [1.758, 2.04, 0.764], [4.451, 6.594, 8.117], [10.635, 7.63, 9.845], [5.943, 6.28, 4.305], [11.346, 9.37, 2.207], [7.956, 10.022, 10.71], [3.5, 1.305, 3.7], [4.245, 4.521, 1.093], [13.366, 1.484, 10.029], [11.038, 8.507, 5.971], [4.855, 10.123, 5.077], [9.219, 5.943, 2.372], [11.752, 4.582, 8.468]]}}, "structure_relaxed_by_dft": {"cubic_cell_side_angstrom": 14.359, "positions_angstrom": {"As": [[13.681, 3.85, 2.215], [8.916, 13.611, 11.776], [2.439, 5.924, 0.749], [6.75, 4.449, 5.536], [9.501, 4.281, 7.916], [4.194, 8.942, 3.234], [0.884, 4.074, 14.163], [11.502, 2.944, 2.905], [1.603, 14.117, 3.324], [3.145, 7.358, 6.376], [3.073, 9.868, 6.846], [7.273, 7.242, 2.472]], "Ge": [[8.842, 7.965, 11.501], [10.611, 10.183, 4.395], [10.837, 2.548, 0.547], [8.874, 6.466, 8.871], [9.385, 5.767, 0.026], [13.074, 8.279, 13.459], [3.171, 2.01, 13.122], [10.583, 11.792, 7.705], [2.276, 14.212, 9.627], [2.362, 10.355, 2.388], [0.963, 6.731, 7.387], [5.951, 6.173, 0.553], [8.757, 7.722, 5.303], [3.072, 1.713, 6.041], [11.325, 0.477, 9.698], [0.053, 5.663, 3.686], [1.074, 0.585, 7.04], [7.185, 1.002, 5.177], [13.134, 10.945, 2.868], [4.781, 1.278, 7.757], [9.357, 9.781, 8.8], [11.983, 13.855, 1.279], [5.49, 14.348, 12.856], [0.214, 8.309, 10.741], [12.618, 2.496, 7.902], [7.888, 12.52, 5.526], [3.134, 10.413, 10.421], [4.234, 9.495, 13.959], [8.589, 14.0, 14.22], [3.288, 4.508, 8.107]], "S": [[3.253, 3.984, 5.947], [2.414, 8.385, 11.091], [10.885, 1.103, 7.584], [4.305, 13.634, 8.618], [5.4, 2.183, 13.293], [13.375, 9.851, 11.802], [1.204, 5.029, 8.827]], "Se": [[12.089, 11.996, 4.752], [11.167, 4.484, 13.531], [1.388, 11.851, 9.883], [12.965, 6.194, 1.891], [7.404, 4.761, 13.687], [6.401, 13.229, 0.398], [5.766, 13.458, 4.922], [1.929, 9.516, 0.188], [7.615, 6.033, 10.821], [3.219, 12.557, 2.371], [8.582, 1.845, 0.738], [6.779, 2.872, 3.761], [13.822, 12.338, 1.087], [3.153, 14.046, 12.471], [4.674, 10.046, 8.616], [10.021, 12.513, 1.052], [9.214, 5.074, 5.611], [8.243, 10.553, 4.205], [12.323, 0.731, 3.312], [14.078, 2.469, 6.102], [4.69, 11.03, 12.174], [8.099, 12.279, 7.897], [11.574, 12.503, 9.864], [4.25, 2.884, 9.511], [7.131, 1.674, 7.463], [13.901, 6.447, 12.05], [9.689, 1.419, 11.143], [0.561, 9.674, 3.741], [9.254, 14.296, 4.711], [12.249, 0.98, 13.825], [2.289, 6.063, 3.174], [9.603, 8.063, 13.735], [6.685, 13.769, 10.907], [1.151, 13.11, 5.446], [5.201, 7.511, 13.09], [7.727, 8.189, 7.59], [14.004, 8.438, 8.435], [13.601, 6.41, 5.738], [5.584, 10.056, 1.541], [2.158, 3.825, 12.035], [1.854, 2.078, 0.722], [4.503, 6.548, 8.17], [10.686, 7.704, 9.909], [5.906, 6.305, 4.266], [11.4, 9.419, 2.278], [8.001, 10.048, 10.822], [3.464, 1.295, 3.744], [4.337, 4.521, 1.082], [13.39, 1.645, 9.993], [10.988, 8.532, 6.02], [4.808, 10.296, 5.171], [9.27, 5.859, 2.399], [11.777, 4.732, 8.324]]}}, "run_times": ["melt and quench on a learned NEP in LAMMPS, and an anneal on PET-MAD-S 1.6, 6 runs (96 to 102 atoms): 746 to 1,309 s each on 4 vCPUs (AMD EPYC, Intel Xeon).", "r²SCAN+rVV10 relaxation in VASP, 6 runs (96 to 102 atoms): 587 to 2,368 s each on 16 vCPUs (AMD EPYC, Intel Xeon).", "r²SCAN response to a field in VASP, 4 runs (96 to 102 atoms): 1,325 to 2,549 s each on 16 vCPUs (AMD EPYC, Intel Xeon).", "r²SCAN+rVV10 force constants in VASP, 4 runs (96 to 102 atoms): 668 to 931 s each on 16 vCPUs (AMD EPYC, Intel Xeon).", "r²SCAN+rVV10 elastic constants in VASP, 6 runs (96 to 102 atoms): 798 to 1,647 s each on 16 vCPUs (AMD EPYC, Intel Xeon).", "HSE06 levels in VASP, 4 runs (96 to 102 atoms): 148 to 238 s each on 16 vCPUs (AMD EPYC, Intel Xeon).", "r²SCAN optical spectrum in VASP, 4 runs (96 to 102 atoms): 532 to 924 s each on 16 vCPUs (AMD EPYC, Intel Xeon)."]}